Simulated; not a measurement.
{"formula": "CaPdCuAl", "space_group": "R3m", "property": "plasma frequency and Fermi velocity", "method": {"name": "r²SCAN", "program": "The DFT code and BoltzTraP2 26.3.1", "known_error": "In our tests on 28 metals, its plasma frequencies missed the measured ones by 13% in the median and were mostly too high, most of all in the magnets Fe and FeSn, at 1.7 and 2.6 times the measured."}, "notes": ["BoltzTraP2 interpolated the bands from 280 irreducible k-points. The sums over the Fermi surface are at 300 K, without spin–orbit coupling. The plasma frequency is Drude's, unscreened. All electrons are taken to have one mean free path λ, which isn't calculated. Correlations that make electrons heavier are left out."], "values": {"plasma_frequency_eV": 6.34, "rms_fermi_velocity_1e5_m_per_s": 7.88, "resistivity_times_mean_free_path_1e-16_ohm_m2": 10.6, "lowest_plasma_frequency_eV": 3.95, "highest_plasma_frequency_eV": 7.25, "resistivity_times_mean_free_path_along_best_axis_1e-16_ohm_m2": 8.45, "resistivity_times_mean_free_path_along_worst_axis_1e-16_ohm_m2": 22.1}, "structure": {"cell": {"a": 4.305, "c": 14.929}, "sites": [["Ca", "3a", 0, 0, 0], ["Pd", "3a", 0, 0, 0.1956], ["Cu", "3a", 0, 0, 0.8066], ["Al", "3a", 0, 0, 0.5047]], "relaxed_in": "r²SCAN", "starting_structure": "a calculated one from the Alexandria database"}, "ground_state": {"method": "r²SCAN", "program": "dft", "energy_above_hull_meV_per_atom": 53, "magnetic_order": "none"}, "notes_on_the_results": {"notes": ["The plasma frequency is 7.25 eV in the ab plane and 3.95 along c, with a root mean square of 6.34. On their own k-mesh, these sums have 0.49 states per eV and atom at the Fermi level.", "The resistivity times λ is 8.45 × 10⁻¹⁶ Ω m² in the ab plane and 22.1 along c, with a harmonic mean of 10.6."]}, "run_times": {"this_property": ["r²SCAN single point with band energies, 3 runs (4 atoms, 675 k-points): from 14 s (bands at 146 k-points) to 23 s (bands at 320 k-points) on 4 vCPUs (AMD EPYC), summing to 60 s.", "BoltzTraP2, band interpolation and Boltzmann transport, 2 runs (4 atoms, 4 bands): 8 s (146 irreducible k-points) and 8 s (280 irreducible k-points) on 4 vCPUs (AMD EPYC).", "Together these used 5.1 vCPU-minutes."]}}